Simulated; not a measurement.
{"formula": "RbPbMnBr5", "space_group": "C2/c", "property": "band gap", "method": {"name": "HSE06, without phonons or spin–orbit coupling, but for the values that name the coupling", "program": "dft", "known_error": "In our tests on 44 magnetic insulators of 3d metals, HSE06 missed the measured gap, mostly an edge of absorption, by 0.7 eV on average, and was usually too wide."}, "notes": ["Excitations within a partly filled d shell can absorb light far below this gap.", "That is with the moments along c, and is only an estimate, since a magnet's band edges may be other states in the two methods.", "Coordinates of k are in the reciprocal axes of the conventional cell.", "The remaining notes are on the crystal's structure and ground state.", "r²SCAN+U+rVV10 can choose the wrong magnetic order, or give one to a crystal that really has none."], "structure": {"cell": {"a": 9.514, "b": 13.003, "c": 10.328, "beta": 113.12}, "sites": [["Rb", "4e", 0, 0.3585, 0.25], ["Pb", "4a", 0, 0, 0], ["Mn", "4e", 0, 0.6847, 0.25], ["Br", "4e", 0, 0.1031, 0.25], ["Br", "8f", 0.1284, 0.2097, 0.625], ["Br", "8f", 0.1741, 0.4279, 0.9493]], "relaxed_in": "r²SCAN+U+rVV10 (U = 1.7 eV on Mn)", "starting_structure": "a calculated one from the Alexandria database"}, "values": {"band_gap_eV": 4.0, "gap_type": "indirect", "valence_top_at": "zone-boundary point k = (0, 1, 0)", "conduction_bottom_at": "Γ", "least_direct_gap_eV": 4.11, "least_direct_gap_at": "Γ", "band_gap_with_spin_orbit_eV": 3.39, "sizes_of_the_largest_moments_within_atomic_spheres_μB": {"Mn": 4.43}}, "ground_state": {"method": "r²SCAN+U+rVV10", "program": "dft", "energy_above_hull_meV_per_atom": 74, "band_gap_eV": 3.52, "band_gap_with_spin_orbit_eV": 2.9, "magnetic_order": "antiferromagnetic"}, "notes_on_the_results": {"notes": ["The gap with spin–orbit coupling is HSE06's, less the 0.61 eV that the coupling takes from the gap in r²SCAN+U+rVV10 on this structure."]}, "run_times": {"this_property": ["HSE06 single point with band energies (16 atoms, 12 k-points, bands at 4 k-points, spin-polarised): 43 s on 16 vCPUs (Intel Xeon).", "PBEsol+U single point (16 atoms, 9 k-points, spin-polarised): 20 s on 4 vCPUs (Intel Xeon).", "HSE06 single point (16 atoms, 12 k-points, spin-polarised): 66 s on 16 vCPUs (Intel Xeon).", "Together these used 30 vCPU-minutes."]}}